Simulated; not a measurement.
{"formula": "CrNbSe4S", "space_group": "P2_1/m", "property": "lattice thermal conductivity", "of": {"temperature_K": 600}, "method": {"name": "the phonons' Boltzmann equation with three-phonon, four-phonon and isotope scattering but none by electrons or spins, and wave-like tunnelling between branches, on forces from r²SCAN+rVV10", "program": "The DFT code, phono3py 4.13 and FourPhonon 1.3, with our own scripts for the force constants", "known_error": "In our test on six metals, against the lattice's part in published calculations that have the electrons' scattering, three came within 15% and three were about 2 to 4 times too high, and four carbides and nitrides that we checked for their high values were 4 to 9 times too high."}, "notes": ["Se and S are ordered here on sites with like surroundings, over which a real sample may mix them at random. The conductivity is the ordered model's. Scattering by disorder is left out, so the disordered alloy's may be several times lower, above all where it mixes unlike masses.", "The conductivity is a mean over directions, for the perfect lattice as it is at 0 K, whether or not that survives to this temperature.", "The force constants were fitted to the forces in 100 randomly displaced supercells, without the long-range forces of Born charges, which need a gap.", "Across weak bonds the value is the least sure: in three layered crystals, other random supercells moved it by 11 to 24%, and the ratio of the best direction to the worst by up to 37%.", "The forces are those of the ferromagnetic state that was calculated, at 0 K. Heat that the spins carry is left out, and so is their scattering of phonons. That scattering would lower the lattice's part, above all where the spins are disordered.", "The strongest bonds set the cubic forces' share, which says little of a loosely held atom.", "The carriers' medians are weighted by the heat that each mode carries, and that of the free path needn't be the product of the other two. These medians follow whichever modes still carry the heat, so more scattering can raise them.", "The carriers' speed along a direction is only its part that way, and the figures that name no direction are of the mean.", "Branches are counted from the lowest at each wavevector.", "The phonons' mesh has 595 wavevectors, and a listed mode's share of the heat is that of all its equivalent wavevectors together. The modes nearest Γ also stand for the longer waves that the mesh misses, so their shares, and those of the lowest frequencies, depend on the mesh.", "Tunnelling between branches is in the conductivity, and is left out of the shares of the heat and of the medians.", "An element's sites are numbered in the order in which the structure lists them.", "The heat capacity and the diffusivity too are the vibrations' alone.", "The supercells' electrons are smeared by 0.2 eV, which weakens any anomaly that comes from the Fermi surface.", "Wavevectors q are in the reciprocal axes of the conventional cell.", "The remaining notes are on the crystal's structure and ground state.", "Without a U, r²SCAN+rVV10 can turn an insulating sulfide or selenide with moments into a metal, as r²SCAN did GaV₄S₈ in our tests, though most such metals had no gap in HSE06 either.", "r²SCAN+rVV10 can give a metal moments that are too large, or that the real one lacks, and can choose the wrong order."], "caution": "Some of these results are doubtful; see the notes after them.", "values": {"conductivity_W_per_m_K": 2.8, "conductivity_by_axis_W_per_m_K": {"a": 0.95, "b": 5.8, "c": 1.8}, "principal_conductivities_W_per_m_K": [0.72, 1.8, 5.8], "isotopically_pure_conductivity_W_per_m_K": 2.8, "conductivity_in_100_nm_grains_W_per_m_K": 2.2, "conductivity_by_axis_within_one_100_nm_grain_W_per_m_K": {"a": 0.68, "b": 4.8, "c": 1.4}, "frequency_below_which_heat_is_carried_in_100_nm_grains_cm-1": {"50%": 61, "90%": 127}, "percent_of_heat_by_the_lowest_three_branches_in_100_nm_grains": 55, "lattice_thermal_diffusivity_mm2_per_s": 1.4, "isochoric_heat_capacity_MJ_per_m3_K": 1.94, "heat_carriers": {"median_free_path_nm": 17, "median_speed_km_per_s": 1.9, "median_lifetime_ps": 8.5, "percent_of_heat_capacity_that_carries_half_the_heat": 2.4}, "heat_carriers_along_the_best_direction": {"median_speed_km_per_s": 1.7, "median_lifetime_ps": 7.1, "percent_of_heat_capacity_that_carries_half_the_heat": 2.8}, "heat_carriers_along_the_worst_direction": {"median_speed_km_per_s": 1.1, "median_lifetime_ps": 25, "percent_of_heat_capacity_that_carries_half_the_heat": 0.15}, "frequency_below_which_heat_is_carried_cm-1": {"50%": 52, "90%": 120}, "percent_of_heat_by_frequency_cm-1": {"0 to 20": 12, "20 to 40": 26, "40 to 60": 20, "60 to 80": 14, "80 to 100": 10, "100 to 120": 8, "120 to 140": 4, "140 to 160": 2, "over 160": 4}, "percent_of_heat_by_branch": {"1": 22, "2": 22, "3": 19, "4": 7, "5": 7, "6": 3, "7 to 42": 21}, "modes_that_carry_the_most_heat": [{"branch": 3, "at": "q = (0, 1/17, 0)", "equivalent_wavevectors": 2, "frequency_cm-1": 24, "speed_km_per_s": 4.2, "lifetime_ps": 43, "percent_of_heat": 2.3}, {"branch": 3, "at": "q = (1/7, 1/17, 0)", "equivalent_wavevectors": 4, "frequency_cm-1": 28, "speed_km_per_s": 3.6, "lifetime_ps": 27, "percent_of_heat": 1.9}, {"branch": 2, "at": "q = (1/7, 0, 0)", "equivalent_wavevectors": 2, "frequency_cm-1": 12, "speed_km_per_s": 2.5, "lifetime_ps": 61, "percent_of_heat": 1.2}, {"branch": 3, "at": "q = (1/7, 0, 0)", "equivalent_wavevectors": 2, "frequency_cm-1": 17, "speed_km_per_s": 2.8, "lifetime_ps": 48, "percent_of_heat": 1.2}, {"branch": 2, "at": "q = (1/7, 1/17, 0)", "equivalent_wavevectors": 4, "frequency_cm-1": 18, "speed_km_per_s": 2.4, "lifetime_ps": 36, "percent_of_heat": 1.2}, {"branch": 2, "at": "q = (0, 0, 1/5)", "equivalent_wavevectors": 2, "frequency_cm-1": 15, "speed_km_per_s": 2.1, "lifetime_ps": 66, "percent_of_heat": 1.1}, {"branch": 2, "at": "q = (0, 1/17, 0)", "equivalent_wavevectors": 2, "frequency_cm-1": 14, "speed_km_per_s": 2.6, "lifetime_ps": 50, "percent_of_heat": 1.1}, {"branch": 1, "at": "q = (1/7, 1/17, 0)", "equivalent_wavevectors": 4, "frequency_cm-1": 15, "speed_km_per_s": 1.9, "lifetime_ps": 51, "percent_of_heat": 1.0}], "heat_capacity_weighted_anharmonic_linewidth_percent_of_frequency": 1.9, "cubic_forces_at_classical_thermal_displacements_percent_of_harmonic": 24, "four_phonon_percent_of_heat_carrying_phonons_scattering": 8, "tunnelling_percent_of_conductivity": 5}, "structure": {"cell": {"a": 9.131, "b": 3.5, "c": 10.192, "beta": 115.61}, "sites": [["Cr", "2e", 0.0734, 0.25, 0.387], ["Nb", "2e", 0.7787, 0.25, 0.8745], ["Se", "2e", 0.1381, 0.25, 0.6505], ["Se", "2e", 0.324, 0.25, 0.9855], ["Se", "2e", 0.4609, 0.25, 0.2429], ["Se", "2e", 0.72, 0.25, 0.5886], ["S", "2e", 0.0247, 0.25, 0.1335]], "relaxed_in": "r²SCAN+rVV10", "starting_structure": "a calculated one, made by putting other elements into a structure from the Materials Project or the Crystallography Open Database and relaxing it with the learned potential PET-OMat"}, "ground_state": {"method": "r²SCAN+rVV10", "program": "dft", "energy_above_hull_meV_per_atom": 0, "magnetic_order": "ferromagnetic", "kind_of_order_is_decided_in_this_method": false}, "notes_on_the_results": {"notes": ["Its phonons live so long that scattering by electrons, which is left out, may well dominate. So the conductivity may be several times too high, and fall too fast with temperature.", "The direction of the lowest principal value lies 1° from the normal to b and c.", "In r²SCAN+rVV10 the crystal has no gap, or one of under 0.1 eV. Heat that electrons carry, which is most of a good metal's, is left out, and so is their scattering of phonons. In our test, InAs, InSb and black phosphorus, whose calculated gaps are under 0.1 eV, came within 13% of their measured conductivities. Cu, TiC and θ-TaN came within 15% of the lattice's part in published calculations that have that scattering, but W was 4 times as high. Al was about 2 to 3.5 times as high as published even without it. TiN, HfN, TaC and NbC, which were checked for their high values, were 4 to 9 times as high as published lattice parts.", "The conductivity would be 9% higher without four-phonon scattering, and 5% lower in the relaxation-time approximation.", "Our own correction for the longest sound waves, which phono3py's mesh samples poorly, gives 8% of the conductivity.", "The grains' walls are taken to scatter every phonon. The conductivity in grains includes 0.13 W/(m K) of tunnelling, which was calculated again with the walls' scattering added to the modes' widths. The values by axis within one grain include tunnelling.", "Tunnelling isn't calculated again for the mean values without four-phonon scattering and with one isotope of each element, but is held at 0.13 W/(m K).", "By the fitted force constants, the lowest optical mode at Γ is 53 cm⁻¹, with 80% of its kinetic energy on Se (28% on Se3 and 22% on Se2); and the lowest mode of the waves that double the cell, at q = (0, 0, 1/2), is 23 cm⁻¹, with 78% of its kinetic energy on Se (23% on Se1 and 22% on Se4) and 13% on Cr. Under 40 cm⁻¹ the fit can be off by tens of cm⁻¹, and can hide a weak instability. A mode can be low because its atoms are heavy, so these shares needn't show which atom is held most loosely.", "A separate calculation of its harmonic spectrum, by frozen waves, found no imaginary mode at its own wavevectors.", "The remaining notes are on the crystal's structure and ground state.", "The magnetic order is undecided, since the lowest states are too close to rank with confidence."]}, "run_times": {"this_property": ["Drawing of randomly displaced supercells: 2 s on 4 vCPUs (AMD EPYC).", "r²SCAN+rVV10 single point, 104 runs (spin-polarised): from 49 s (42 atoms, 21 k-points) to 14 min (70 atoms, 12 k-points) on 16 vCPUs, summing to 3.8 h.", "phono3py and FourPhonon, phonon Boltzmann transport with three-phonon scattering and randomly sampled four-phonon processes, after a fit of force constants to given forces (14 atoms, 595 three-phonon q-points): 7.2 min on 16 vCPUs (AMD EPYC).", "Together these used 63 vCPU-hours."]}}